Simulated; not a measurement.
{"formula": "Fe3Rh2Ir4", "space_group": "C2/m", "property": "plasma frequency and Fermi velocity", "method": {"name": "r²SCAN", "program": "The DFT code and BoltzTraP2 26.3.1", "known_error": "In our tests on 28 metals, its plasma frequencies missed the measured ones by 13% in the median and were mostly too high, most of all in the magnets Fe and FeSn, at 1.7 and 2.6 times the measured."}, "notes": ["BoltzTraP2 interpolated the bands from 4826 irreducible k-points. The sums over the Fermi surface are at 300 K, without spin–orbit coupling. The plasma frequency is Drude's, unscreened. All electrons are taken to have one mean free path λ, which isn't calculated. Correlations that make electrons heavier are left out.", "These are the figures of the magnetic order that is given, and can change much with that order.", "The remaining notes are on the crystal's structure and ground state.", "r²SCAN puts the magnetic metals Cr, Fe and Co too low in energy beside many of their compounds, so one that has been made can seem unstable, most of all where that element is among its competing phases.", "r²SCAN can give a metal moments that are too large, or that the real one lacks, and can choose the wrong order."], "structure": {"cell": {"a": 8.472, "b": 3.795, "c": 8.002, "beta": 109.17}, "sites": [["Fe", "2a", 0, 0, 0], ["Fe", "4i", 0.3368, 0, 0.4404], ["Rh", "4i", 0.3314, 0, 0.7749], ["Ir", "4i", 0.0055, 0, 0.3378], ["Ir", "4i", 0.3353, 0, 0.112]], "relaxed_in": "r²SCAN", "starting_structure": "a calculated one from the Alexandria database"}, "values": {"plasma_frequency_eV": 2.66, "rms_fermi_velocity_1e5_m_per_s": 2.35, "resistivity_times_mean_free_path_1e-16_ohm_m2": 17.9, "lowest_plasma_frequency_eV": 2.16, "highest_plasma_frequency_eV": 3.05, "resistivity_times_mean_free_path_along_best_axis_1e-16_ohm_m2": 13.4, "resistivity_times_mean_free_path_along_worst_axis_1e-16_ohm_m2": 25.3}, "ground_state": {"method": "r²SCAN", "program": "dft", "energy_above_hull_meV_per_atom": 70, "magnetic_order": "antiferromagnetic"}, "notes_on_the_results": {"notes": ["The plasma frequency is 3.05 eV along b, 2.68 along [10−1] and 2.16 at 4° from [101], with a root mean square of 2.66. On their own k-mesh, these sums have 0.66 states per eV and atom at the Fermi level.", "The resistivity times λ is 13.4 × 10⁻¹⁶ Ω m² along b, 18.8 at 3° from [10−1] and 25.3 along [101], with a harmonic mean of 17.9."]}, "run_times": {"this_property": ["r²SCAN single point with band energies, 29 runs (18 atoms, 378 k-points, spin-polarised): from 41 s (bands at 91 k-points) to 2.2 min (bands at 320 k-points) on 16 vCPUs (AMD EPYC), summing to 40 min.", "BoltzTraP2, band interpolation and Boltzmann transport, 4 runs (18 atoms): from 7 s (28 bands, 623 irreducible k-points) to 29 s (30 bands, 1,739 irreducible k-points) on 4 vCPUs (AMD EPYC), summing to 52 s.", "BoltzTraP2, band interpolation and Boltzmann transport (18 atoms, 30 bands, 4,826 irreducible k-points): 69 s on 32 vCPUs (AMD EPYC).", "Together these used 11 vCPU-hours."]}}